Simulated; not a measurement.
{"formula": "Mg2Ir5ZnB2", "space_group": "P4/mbm", "property": "Seebeck coefficient against doping and temperature", "of": {"carriers": "electrons"}, "method": {"name": "Boltzmann equation at a constant relaxation time, on r²SCAN's bands with spin–orbit coupling", "program": "The DFT code and BoltzTraP2 26.3.1", "known_error": "In our tests on six undoped semimetals at 300 K, it had the wrong sign in four, and missed the measured coefficients by 9 to 177 μV/K. In later tests with the DFT code on ScAs and WSi₂, whose bands overlap by over 1 eV, it had the right signs, and missed their small coefficients by up to 7 μV/K. Our only test on a doped crystal whose bands overlap by over 0.1 eV in r²SCAN was Cu₃SbSe₄, which is really a semiconductor, and there it missed measured coefficients by up to 340 μV/K."}, "notes": ["Each mass is that of one parabolic band with as many electrons and the same conductivity or Seebeck coefficient. Those are of the electrons alone, and count the undoped crystal's own among them. The Seebeck mass is null where no such band was found.", "The values without an axis are for grains of all orientations side by side.", "While one sign of carrier conducts, the coefficient depends on how the relaxation time changes with energy, and not on its length. The second set of values has scattering in proportion to the density of states, which in doped crystals missed measurements by more, nearly always falling short, and sometimes had the wrong sign. Among undoped semimetals it had the measured sign in CoSi, NbP, NbAs, TaAs and ScAs, but on r²SCAN's bands not in Fe₂VAl.", "Doping only moves the Fermi level in the static crystal's bands, which is crude at 10²¹ per cm³. Phonon drag and polarons are left out, and whether the crystal can be so doped or so heated isn't calculated."], "caution": "Some of these results are doubtful; see the notes after them.", "structure": {"cell": {"a": 9.39, "c": 2.919}, "sites": [["Mg", "4g", 0.1767, 0.6767, 0], ["Ir", "2c", 0, 0.5, 0.5], ["Ir", "8j", 0.0707, 0.2152, 0.5], ["Zn", "2a", 0, 0, 0], ["B", "4g", 0.373, 0.873, 0]], "relaxed_in": "r²SCAN", "starting_structure": "a calculated one from the Materials Project"}, "values": {"seebeck_coefficient_microvolt_per_K": null}, "ground_state": {"method": "r²SCAN", "program": "dft", "energy_above_hull_meV_per_atom": 0, "magnetic_order": "none"}, "notes_on_the_results": {"notes": ["The interpolation puts a band edge 61 meV beyond every calculated level, which is more than our check allows. So the figures are only a guide, and aren't counted as this crystal's values.", "The undoped crystal's own electrons and holes change the coefficient by 10 μV/K or more up to 10²¹ per cm³ at 300 K, up to 10²¹ at 600 K and up to 10²¹ at 900 K, and the second set's often at heavier doping and lower temperature too. Those values, of which some even have their sign reversed, hang on the overlap, and on giving electrons and holes the same relaxation time. r²SCAN can close a real gap.", "The bands have an overlap of 1.85 eV, against an overlap of 1.91 eV without spin–orbit coupling. A narrow gap or an overlap can change much with the method, and these results with it.", "Within 0.3 eV of their bottom, the conduction bands have minima at a point near k = (0.5, 0, 0.16) (4 valleys), at a point near k = (0.5, 0.5, 0.1) (2 valleys, 0.07 eV higher), at a point near k = (0.46, 0.46, 0.13) (2 valleys, shared by 2 bands, 0.17 eV higher) and at a point near k = (0, 0, 0.07) (2 valleys, 0.27 eV higher). Here k is in the reciprocal axes of the conventional cell. Valleys with a barrier of under 15 meV between them count as one.", "BoltzTraP2 interpolated the bands from 658 k-points that symmetry leaves distinct, and misses further points in and around the overlap by about 6 meV.", "If the real crystal has a gap, even HSE06 may leave it too narrow or closed, since the structure was relaxed without one, which can move the bonds that set it.", "The undoped values hang on the overlap, and the coefficient above all on the assumption that electrons and holes have the same relaxation time. At 300, 600 and 900 K the two sets disagree even in its sign, so the bands alone don't settle it.", "No doping that was calculated gives the coefficient the carriers' own sign, so they have no power factor."]}, "run_times": {"this_property": ["r²SCAN+SOC single point with band energies, 6 runs (20 atoms, 224 k-points): from 36 s (bands at 27 k-points) to 90 s (bands at 133 k-points) on 16 vCPUs (AMD EPYC), summing to 7.1 min.", "BoltzTraP2, band interpolation and Boltzmann transport (20 atoms, 28 bands, 658 irreducible k-points): 17 s on 4 vCPUs (AMD EPYC).", "BoltzTraP2, band interpolation and search for valleys (20 atoms, 28 bands, 658 irreducible k-points): 9 s on 4 vCPUs (AMD EPYC).", "Together these used 1.9 vCPU-hours."]}}